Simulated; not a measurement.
{"formula": "ZrSn(PO4)2", "space_group": "C2/m", "property": "orbital make-up of the electronic states", "method": {"name": "r²SCAN, with Löwdin's projections of the states", "program": "our DFT code", "known_error": "In our tests on 61 crystals, our DFT code and VASP agreed within 0.05 eV on a centre and 1 point on a share nine times in ten, but another choice of orbitals often changes a share by 10 to 60% of itself, and typically moves a centre by 0.1 eV, or by 0.3 for an early metal's d and 0.7 for a metal's p."}, "notes": ["Our DFT code projects the states on free atoms' orbitals, made orthogonal by Löwdin's method, and our own script averages over energy, so counts and shares are approximate.", "A shell's centre is the mean energy of the middle 80% of its filled states, over all its element's atoms, and its marks are the means around their 10% and 90% points. Its count includes its share of the bonds, so a formally empty shell has one too.", "What a shell has below the lowest energy that is counted, as in the 2s bands of N, O and F, is left out, so its count can be short.", "Energies are from the valence-band top, and states are counted down to −12 eV, or −17 for Sn 5s. A shell may have gaps between its marks, so its centre is a mean and needn't be a level. Weight in a distant band can pull a mark far out, and the centre too.", "The shares of the highest filled and the lowest empty state are means over any states that are degenerate with them. Those within 0.3 eV can differ, since a flatter band nearby can outweigh that state.", "The rest of the states lies in shells that aren't named, such as most elements' outer s, or in no orbital, as between the atoms. Most metals' empty p shells aren't projected on, so their neighbours' counts and shares take in part of that weight.", "These states are calculated without spin–orbit coupling, which would split Sn 5p.", "The remaining notes are on the crystal's structure and ground state.", "The gap in r²SCAN is typically 20 to 30% too narrow, by our tests."], "structure": {"cell": {"a": 8.357, "b": 5.371, "c": 7.499, "beta": 89.8}, "sites": [["Zr", "2a", 0, 0, 0], ["Sn", "2c", 0, 0, 0.5], ["P", "4i", 0.356, 0, 0.77], ["O", "4i", 0.2334, 0, 0.923], ["O", "4i", 0.2837, 0, 0.5866], ["O", "8j", 0.0373, 0.2647, 0.2038]], "relaxed_in": "r²SCAN", "starting_structure": "a calculated one from the Alexandria database"}, "values": {"filled_shells": {"Zr 4d": {"electrons_per_atom": 1.7, "centre_eV": -4.76, "lower_mark_eV": -8.1, "upper_mark_eV": -1.7}, "Sn 5s": {"electrons_per_atom": 1.9, "centre_eV": -3.36, "lower_mark_eV": -6.9, "upper_mark_eV": -0.2}, "Sn 5p": {"electrons_per_atom": 0.8, "centre_eV": -4.04, "lower_mark_eV": -6.6, "upper_mark_eV": -2.1}, "P 3p": {"electrons_per_atom": 1.0, "centre_eV": -5.63, "lower_mark_eV": -6.8, "upper_mark_eV": -3.0}, "O 2p": {"electrons_per_atom": 5.0, "centre_eV": -3.42, "lower_mark_eV": -6.8, "upper_mark_eV": -1.2}}, "shares_within_0.3_eV_of_the_valence_band_top_percent": {"O 2p": 58, "Sn 5s": 34, "Zr 4d": 1, "P 3p": 1, "the rest": 4}, "shares_within_0.3_eV_of_the_conduction_band_bottom_percent": {"Zr 4d": 66, "Sn 5p": 21, "O 2p": 8, "P 3p": 2, "the rest": 5}, "shares_of_the_highest_filled_state_percent": {"O 2p": 61, "Sn 5s": 35, "P 3p": 1, "the rest": 4}, "shares_of_the_lowest_empty_state_percent": {"Zr 4d": 83, "Sn 5p": 6, "O 2p": 5, "P 3p": 1, "the rest": 4}}, "ground_state": {"method": "r²SCAN", "program": "our DFT code", "energy_above_hull_meV_per_atom": 59, "magnetic_order": "none"}, "run_times": {"this_property": ["Our DFT code, r²SCAN single point with density of states (12 atoms, 144 k-points, 1,152-point k-mesh for the density of states): 20 s on 16 vCPUs (AMD EPYC)."]}}